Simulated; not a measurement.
{"fragment": "Ni(PF3)4", "formula": "NiP4F12", "covered_by": "Si*, 20 in the cell, or 13.0 a nm²", "face": "NiSi(111)", "about": "Part of a network of reactions for the thermal atomic layer deposition of NiSi on itself. The slab was cut from the crystal at rev-vdW-DF2's lattice (a = 5.156, b = 3.364, c = 5.600 Å), and is 8.2 Å thick, with its lowest 57% of atoms held and Ni and Si outermost. In rev-vdW-DF2 it had the lowest surface energy, by only 1 to 3%, of 39 endings of 9 low-index faces that aren't polar, each in its smallest cell, at chemical potentials midway between those of the film's equilibria with its two neighbouring solids. In rev-vdW-DF2's tests of this slab with Cl, CO and an adatom, a finer k-mesh than the energies' moved an energy of adsorption by up to 0.01 eV (0.8%), a wider cell (where the site was the same) by 0.009 eV (0.7%), and more held layers by 0.03 eV (2.3%), where the percentages are of those energies' mean size.", "method": "Plane-wave PAW DFT in our DFT code. rev-vdW-DF2 made the structures and vibrations, from starts that learned potentials proposed, and r²SCAN+rVV10, optB88-vdW and RPBE are single points on those structures. optB88-vdW is close kin to rev-vdW-DF2, so their agreement shows little. RPBE has no dispersion, so it binds large fragments too weakly, to the slab and to each other. A star marks what is adsorbed. Energies are electronic, with no zero-point energy unless they say so. PET-MAD ran with D3 dispersion. The slab is Ni56Si64, with its lowest 68 atoms held, in a cell of 1.54 nm² by 30 Å, with a dipole correction. Its k-mesh is 2×2 shifted for structures and 3×3 shifted for energies, which are extrapolated from a Gaussian smearing of 0.2 eV. Each energy had a search for lower electronic states. rev-vdW-DF2's also tested for a magnet, and the other methods have spin only where it found one. In a bond or a structure the slab's atoms are marked (s) and the layer's (l), and z is from the slab's highest atom under the layer alone. Atoms count as bonded within 1.22 times the sum of their covalent radii plus 0.1 Å, and hollows of different stacking aren't told apart. Wavenumbers are with the slab held still, so by the reduced mass the stretch of a bond to one of its atoms is too low, by up to about half where that atom is much the lighter. The layer is held still too, so the stretch of a heavy atom's bond to one of its light atoms can be several times too low. The layer serves as the surface. Its atoms stay near their places in the lowest arrangement found in which all touch the slab, and none of the slab's moves by over about 1.8 Å. Each energy is taken against that layer alone. Whatever the equation names is added to the whole layer. Whether such a layer would form, or last at a process's temperature, isn't tested here.", "the_layer_alone_in_rev-vdW-DF2": {"copies_by_their_bonds": {"Si to 2 Si": 5, "Si to 1 Ni and 1 Si": 5, "Si to 1 Ni and 2 Si": 4, "Si to 2 Ni and 1 Si": 3, "Si to 1 Si": 2, "Si to 1 Ni and 3 Si": 1}, "contacts_of_bonding_length_between_copies": {"Si–Si": 28}}, "known_errors": ["Against 9 binding energies of H, O and small molecules on Ru, Rh and Ir, derived from measurements, the mean absolute error was 0.33 eV (29% of the mean size) in rev-vdW-DF2, 0.49 (43%) in r²SCAN+rVV10, 0.33 (29%) in optB88-vdW and 0.29 (25%) in RPBE. In rev-vdW-DF2, all of them were too strong. RPBE's error is mostly that of NH₃ and two alkanes, which it binds too weakly or not at all. In rev-vdW-DF2, 7 differences between them of over 0.2 eV (0.61 on average) were 25% off, and 100% had the right sign. So rev-vdW-DF2 missed our pass mark (0.2 eV and 25%, with differences under 50% off and 85% right in sign). Trends between faces are barely tested. No measured case had a halogen, a precursor or a large ligand, or was on Mo or a compound.", "In all 26 whole reactions that were checked against tabulated enthalpies (of metal halides, carbonyls and RuO₄), all four methods put the way from the gaseous precursor to the film too far uphill, by a mean 1.6 to 1.9 eV a molecule (47% to 57% of the mean size). Their spread doesn't show this error, and how it's shared among the steps is unknown.", "That check is of clean faces. Among spectators only two values were checked, water's binding among O on Ru and CO's barrier to burning among O on Rh (with 0.44 of a layer, against the measured 0.5), and the mean absolute error was 0.18 eV (20% of the mean size) in rev-vdW-DF2, 0.33 (37%) in r²SCAN+rVV10, 0.18 (21%) in optB88-vdW and 0.27 (30%) in RPBE. These are too few for a pass.", "A lower arrangement may exist. A fragment that is no step's reactant has seldom had such a start.", "Of 161 random states and tops on covered faces, a search twice as long from another seed found one lower by over 0.1 eV for 29 (18%), by 1.12 eV at most, and only a higher one for 25. It found one for 1 of the 2 that had none.", "In 14 random cases with no spin in the narrower cells, VASP's r²SCAN+rVV10 gave the saddles' heights over their two ends within 0.008 eV of this program's on average (1.0% of their mean size), and 0.04 eV at worst."], "search": "The learned potential PET-MAD relaxed 112 starts, and then 96 changes to the lowest. The starts brought the free molecule down onto the layer, so a lower form may lie behind a barrier. Another learned potential relaxed the lowest again, with more starts. DFT relaxed 4 of the proposed structures.", "reaction": "Ni(PF3)4(g) → Ni(PF3)4*", "its_energy_eV": {"covered": {"rev-vdW-DF2": -0.56, "r²SCAN+rVV10": -0.61, "optB88-vdW": -0.77, "RPBE": 0.25, "range": "1.02 eV, 186% of their mean size (0.21 eV without RPBE)", "signs": "differ, but only by RPBE's"}, "clean": {"rev-vdW-DF2": -0.53, "r²SCAN+rVV10": -0.63, "optB88-vdW": -0.73, "RPBE": 0.25}}, "rise_from_the_clean_face_eV": {"rev-vdW-DF2": -0.03, "r²SCAN+rVV10": 0.02, "optB88-vdW": -0.04, "RPBE": 0.0, "range": "0.06 eV, of values near zero (0.06 eV without RPBE)", "signs": "too near zero to tell"}, "in_rev-vdW-DF2": {"bonded": "no bond to the slab", "bonded_on_the_clean_face": "no bond to the slab", "bonds_to_the_slab_Å": "none, and the nearest contact is 3.36 Å", "own_bonds_Å": {"Ni1–P3": 2.1, "F2–P3": 1.58, "P3–F4": 1.58, "P3–F5": 1.58, "Ni1–P7": 2.1, "F6–P7": 1.58, "P7–F8": 1.58, "P7–F9": 1.58, "Ni1–P11": 2.1, "F10–P11": 1.58, "P11–F12": 1.58, "P11–F13": 1.58, "Ni1–P15": 2.1, "F14–P15": 1.58, "P15–F16": 1.58, "P15–F17": 1.58}, "bader_charge_e": -0.11, "bader_charges_e": {"Ni1": -0.01, "F2": -0.79, "P3": 2.39, "F4": -0.79, "F5": -0.79, "F6": -0.79, "P7": 2.37, "F8": -0.81, "F9": -0.81, "F10": -0.8, "P11": 2.36, "F12": -0.8, "F13": -0.79, "F14": -0.79, "P15": 2.36, "F16": -0.81, "F17": -0.81}, "work_function_eV": {"the_layer_alone": 4.51, "with_it": 4.54}, "wavenumbers_cm-1": "8 11 13 17 24 25 29 35 37 41 51 52 59 59 63 153 153 155 188 200 203 204 204 205 312 315 315 335 336 341 352 353 357 361 361 480 481 484 497 791 792 803 810 812 814 827 832 840 841 844 891", "structure_Å": "Ni1 0.00 0.00 6.32; F2 -0.57 1.07 9.26; P3 0.12 -0.06 8.42; F4 -0.46 -1.31 9.18; F5 1.54 -0.02 9.10; F6 1.72 -2.64 6.60; P7 0.97 -1.71 5.57; F8 0.13 -2.83 4.84; F9 2.14 -1.57 4.52; F10 -2.61 1.18 4.91; P11 -2.03 0.01 5.80; F12 -2.66 -1.20 5.00; F13 -3.10 0.07 6.96; F14 1.58 2.71 6.76; P15 0.95 1.75 5.67; F16 0.14 2.85 4.87; F17 2.20 1.67 4.71"}, "run_times": ["a search for a fragment's layers with the learned potential PET-MAD (148 atoms): 4,664 s on 16 vCPUs (AMD EPYC).", "anneals by molecular dynamics, and relaxations with a learned potential, and not DFT (140 atoms): 184 s on one shared H100.", "relaxations with a learned potential, and not DFT, 2 runs (140 to 157 atoms): 2 to 40 s each on one shared H100.", "rev-vdW-DF2 relaxation of a slab in our DFT code, 8 runs (140 to 157 atoms): 226 to 2,265 s each on 16 vCPUs (AMD EPYC, Intel Xeon).", "rev-vdW-DF2 single point on a slab in our DFT code, with a search for lower electronic states, 4 runs (140 to 157 atoms): 132 to 1,266 s each on 16 vCPUs (AMD EPYC, Intel Xeon).", "a search for a fragment's poses with the learned potential PET-MAD (157 atoms): 2,163 s on 16 vCPUs (Intel Xeon).", "r²SCAN+rVV10 single point on a slab in our DFT code, with a search for lower electronic states, 2 runs (140 to 157 atoms): 440 to 578 s each on 16 vCPUs (AMD EPYC, Intel Xeon).", "optB88-vdW single point on a slab in our DFT code, with a search for lower electronic states, 2 runs (140 to 157 atoms): 92 to 197 s each on 16 vCPUs (AMD EPYC, Intel Xeon).", "RPBE single point on a slab in our DFT code, with a search for lower electronic states, 2 runs (140 to 157 atoms): 105 to 198 s each on 16 vCPUs (Intel Xeon).", "rev-vdW-DF2 force constants of an adsorbate by finite differences in our DFT code, 3 runs (157 atoms): 826 to 1,995 s each on 16 vCPUs (AMD EPYC, Intel Xeon)."]}